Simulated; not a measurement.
{"formula": "La2RuIr3P4", "space_group": "P-4m2", "property": "surface energy and work function", "of": {"face": "(0 0 1)", "terminations": ["La, with Ir at 1.23 Å beneath it as cut", "P, with RuIr at 1.25 Å beneath it as cut"]}, "method": {"name": "r²SCAN on a slab", "program": "dft", "known_error": "In our r²SCAN tests, work functions were 0.2 eV too low on average and up to 0.7 (37 faces of 16 crystals), and five elements' mean surface energies within 21% of measurement; compounds' are untested."}, "notes": ["The surface stress is rough: in our test on one face of a metal, it went from 0.8 to 1.9 N/m with the mesh and the thickness.", "The cut breaks 22.5 La–P (3.23 Å), 11.3 La–Ir (3.26 Å), 11.3 La–Ru (3.26 Å) and 5.6 Ir–P (2.47 Å) bonds per nm², for the two new faces together.", "The slab's two sides differ, so its energy and stress are their means, and any pair of numbers is in the order of the terminations.", "The slab is bare and stoichiometric. A learned potential (PET-OMat) chose its cut and starting positions, from which r²SCAN relaxed it, with its middle held. A reconstruction may have been missed, and no other thickness was tried.", "The values leave out spin–orbit coupling."], "values": {"mean_surface_energy_J_per_m2": 1.43, "work_function_eV": [2.63, 4.8], "mean_tensile_surface_stress_averaged_over_directions_N_per_m": 0.8, "outer_atoms_move_out_from_slab_middle_A": [{"La": -0.06}, {"P": -0.23}]}, "structure": {"cell": {"a": 4.215, "c": 9.563}, "sites": [["La", "2g", 0, 0.5, 0.2603], ["Ru", "1a", 0, 0, 0], ["Ir", "1b", 0.5, 0.5, 0], ["Ir", "2g", 0, 0.5, 0.6111], ["P", "1c", 0.5, 0.5, 0.5], ["P", "1d", 0, 0, 0.5], ["P", "2g", 0, 0.5, 0.8692]], "relaxed_in": "r²SCAN", "starting_structure": "a calculated one from the Alexandria database", "slab": {"atoms": 20, "thickness_A": 19.1, "surface_cell": {"a": 4.22, "b": 4.22, "gamma": 90.0}}}, "ground_state": {"method": "r²SCAN", "program": "dft", "energy_above_hull_meV_per_atom": 0, "magnetic_order": "none"}, "notes_on_the_results": {"notes": ["Another cut of this face gives 1.56 J/m², as the mean of its two sides."]}, "run_times": {"this_property": ["The learned potential PET-OMat, first guess at the structure, which DFT may not use (10 atoms): 9 s on 4 vCPUs (AMD EPYC).", "The learned potential PET-OMat, screening and relaxations of candidate slabs, 3 runs (at most 112 atoms): from 27 s (1 face) to 2.7 min (13 faces) on 16 vCPUs (Intel Xeon), summing to 3.8 min.", "r²SCAN relaxation in a fixed cell, 4 runs (cell with vacuum): from 32 s (20 atoms, 81 k-points, 5 steps) to 92 s (50 atoms, 28 k-points, 6 steps) on 16 vCPUs (AMD EPYC), summing to 4.0 min.", "r²SCAN single point, 8 runs: from 13 s (10 atoms, 1,183 k-points) to 90 s (10 atoms, 1,300 k-points) on 16 vCPUs, summing to 6.2 min.", "Together these used 3.7 vCPU-hours.", "These runs were for 4 cuts of its faces together."]}}